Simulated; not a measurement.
{"formula": "La2Cu4AlSn3", "space_group": "P-4m2", "property": "orbital make-up of the electronic states", "method": {"name": "r²SCAN, with Löwdin's projections of the states", "program": "our DFT code", "known_error": "In our tests on 61 crystals, our DFT code and VASP agreed within 0.05 eV on a centre and 1 point on a share nine times in ten, but another choice of orbitals often changes a share by 10 to 60% of itself, and typically moves a centre by 0.1 eV, or by 0.3 for an early metal's d and 0.7 for a metal's p."}, "notes": ["Our DFT code projects the states on free atoms' orbitals, made orthogonal by Löwdin's method, and our own script averages over energy, so counts and shares are approximate.", "A shell's centre is the mean energy of the middle 80% of its filled states, over all its element's atoms, and its marks are the means around their 10% and 90% points. Its count includes its share of the bonds, so a formally empty shell has one too.", "Energies are from the Fermi level, and states are counted down to −12 eV, or −17 for La 5d, Al 3p, Sn 5s and Sn 5p. A shell may have gaps between its marks, so its centre is a mean and needn't be a level. Weight in a distant band can pull a mark far out, and the centre too.", "Densities of states are of both spins, and are converged to about 5%, except beside narrow peaks and in dips. Those at the Fermi level are averaged over about 0.1 eV, so beside a steep edge they take in its tail.", "The rest of the states lies in shells that aren't named, such as most elements' outer s, or in no orbital, as between the atoms. Most metals' empty p shells aren't projected on, so their neighbours' counts and shares take in part of that weight.", "The d shell of La is wide enough to take in part of the neighbours' states, so its weight in the filled states and at the Fermi level can be too high.", "The f shell of La is empty in the free atom, so its count is mixed in from other states, and its weight in the filled states and at the Fermi level depends much on the projection.", "These states are calculated without spin–orbit coupling, which would split Sn 5p."], "values": {"filled_shells": {"La 5d": {"electrons_per_atom": 2.3, "centre_eV": -2.2, "lower_mark_eV": -6.7, "upper_mark_eV": -0.3}, "La 4f": {"electrons_per_atom": 0.2, "centre_eV": -1.66, "lower_mark_eV": -4.6, "upper_mark_eV": -0.2}, "Cu 3d": {"electrons_per_atom": 9.7, "centre_eV": -3.32, "lower_mark_eV": -4.0, "upper_mark_eV": -2.5}, "Al 3p": {"electrons_per_atom": 2.3, "centre_eV": -2.89, "lower_mark_eV": -7.7, "upper_mark_eV": -0.6}, "Sn 5s": {"electrons_per_atom": 1.4, "centre_eV": -7.74, "lower_mark_eV": -9.3, "upper_mark_eV": -3.0}, "Sn 5p": {"electrons_per_atom": 3.1, "centre_eV": -2.75, "lower_mark_eV": -5.3, "upper_mark_eV": -0.7}}, "states_at_the_fermi_level_per_eV_per_atom": 0.39, "mean_states_per_eV_per_atom_in_ranges_from_the_fermi_level": {"−1.5 to 0 eV": 0.54, "−0.3 to 0 eV": 0.38, "0 to 0.3 eV": 0.37, "0 to 1.5 eV": 0.3}, "shares_at_the_fermi_level_percent": {"La 5d": 34, "Sn 5p": 29, "Cu 3d": 12, "Al 3p": 9, "La 4f": 5, "Sn 5s": 2, "the rest": 9}, "states_at_the_fermi_level_per_eV_per_atom_of_its_element": {"La 5d": 0.67, "La 4f": 0.091, "Cu 3d": 0.12, "Al 3p": 0.35, "Sn 5s": 0.026, "Sn 5p": 0.37}}, "structure": {"cell": {"a": 4.4, "c": 10.667}, "sites": [["La", "2g", 0, 0.5, 0.246], ["Cu", "1a", 0, 0, 0], ["Cu", "1b", 0.5, 0.5, 0], ["Cu", "2g", 0, 0.5, 0.6281], ["Al", "1c", 0.5, 0.5, 0.5], ["Sn", "1d", 0, 0, 0.5], ["Sn", "2g", 0, 0.5, 0.8698]], "relaxed_in": "r²SCAN", "starting_structure": "a calculated one from the Alexandria database"}, "ground_state": {"method": "r²SCAN", "program": "our DFT code", "energy_above_hull_meV_per_atom": 13, "magnetic_order": "none"}, "notes_on_the_results": {"notes": ["Within 1.5 eV of the Fermi level the density of states, per eV and atom and averaged over about 0.1 eV, is highest (0.71) at −1.15 eV. Within 1.5 eV of the Fermi level it is lowest (0.11) at +1.05 eV."]}, "run_times": {"this_property": ["Our DFT code, r²SCAN single point with density of states (10 atoms, 256 k-points, 1,350-point k-mesh for the density of states): 36 s on 16 vCPUs (AMD EPYC)."]}}